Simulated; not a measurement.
{"formula": "In5Sb", "space_group": "P-62m", "property": "orbital make-up of the electronic states", "method": {"name": "r²SCAN, with Löwdin's projections of the states", "program": "our DFT code", "known_error": "In our tests on 61 crystals, our DFT code and VASP agreed within 0.05 eV on a centre and 1 point on a share nine times in ten, but another choice of orbitals often changes a share by 10 to 60% of itself, and typically moves a centre by 0.1 eV, or by 0.3 for an early metal's d and 0.7 for a metal's p."}, "notes": ["Our DFT code projects the states on free atoms' orbitals, made orthogonal by Löwdin's method, and our own script averages over energy, so counts and shares are approximate.", "A shell's centre is the mean energy of the middle 80% of its filled states, over all its element's atoms, and its marks are the means around their 10% and 90% points. Its count includes its share of the bonds, so a formally empty shell has one too.", "Energies are from the Fermi level, and states are counted down to −17 eV. A shell may have gaps between its marks, so its centre is a mean and needn't be a level. Weight in a distant band can pull a mark far out, and the centre too.", "Densities of states are of both spins, and are converged to about 5%, except beside narrow peaks and in dips. Those at the Fermi level are averaged over about 0.1 eV, so beside a steep edge they take in its tail.", "The rest of the states lies in shells that aren't named, such as most elements' outer s, or in no orbital, as between the atoms.", "These states are calculated without spin–orbit coupling, which would split In 5p and Sb 5p."], "structure": {"cell": {"a": 5.76, "c": 5.611}, "sites": [["In", "2c", "1/3", "2/3", 0], ["In", "3g", 0.3324, 0, 0.5], ["Sb", "1a", 0, 0, 0]], "relaxed_in": "r²SCAN", "starting_structure": "a calculated one from the Alexandria database"}, "values": {"filled_shells": {"In 5s": {"electrons_per_atom": 1.4, "centre_eV": -4.4, "lower_mark_eV": -8.1, "upper_mark_eV": -1.0}, "In 5p": {"electrons_per_atom": 1.6, "centre_eV": -3.75, "lower_mark_eV": null, "upper_mark_eV": -0.5}, "Sb 5s": {"electrons_per_atom": 1.7, "centre_eV": -8.75, "lower_mark_eV": -10.6, "upper_mark_eV": -3.1}, "Sb 5p": {"electrons_per_atom": 3.1, "centre_eV": -2.92, "lower_mark_eV": -6.7, "upper_mark_eV": -0.5}}, "states_at_the_fermi_level_per_eV_per_atom": 0.53, "mean_states_per_eV_per_atom_in_ranges_from_the_fermi_level": {"−1.5 to 0 eV": 0.46, "−0.3 to 0 eV": 0.53, "0 to 0.3 eV": 0.52, "0 to 1.5 eV": 0.5}, "shares_at_the_fermi_level_percent": {"In 5p": 57, "In 5s": 20, "Sb 5p": 19, "Sb 5s": 1, "the rest": 3}, "states_at_the_fermi_level_per_eV_per_atom_of_its_element": {"In 5s": 0.13, "In 5p": 0.36, "Sb 5s": 0.044, "Sb 5p": 0.61}}, "ground_state": {"method": "r²SCAN", "program": "our DFT code", "energy_above_hull_meV_per_atom": 141, "magnetic_order": "none"}, "notes_on_the_results": {"notes": ["Part of In 5p lies far down, among the s bands, which pull its lower mark down to −8.8 eV, so that isn't given as a value.", "Within 1.5 eV of the Fermi level the density of states, per eV and atom and averaged over about 0.1 eV, is highest (0.54) at −0.05 eV. Within 1.5 eV of the Fermi level it is lowest (0.42) at −0.80 eV."]}, "run_times": {"this_property": ["Our DFT code, r²SCAN single point with density of states (6 atoms, 7×7×7 k-mesh, 2,028-point k-mesh for the density of states): 40 s on 4 vCPUs (AMD EPYC)."]}}